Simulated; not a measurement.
{"formula": "LaMg4Pt2", "space_group": "P4_2/mnm", "property": "optical response and colour of a metal", "method": {"name": "r²SCAN", "program": "dft", "known_error": "In our tests on 21 metals, its reflectance near 633 nm missed the measured one by 4 percentage points in the median, but by 19 to 28 in copper, TiN and AuAl₂, and in an earlier test by 38 in VN."}, "notes": ["The spectrum is that of independent particles, without local fields or spin–orbit coupling. The free electrons' damping isn't calculated, but taken as 0.1 eV. The transitions between bands are smeared by 0.1 eV, and their lifetimes, which would smooth peaks and dips, are left out.", "A reflectance is a flat surface's at normal incidence, and the colour is that of its mirror reflection in daylight. They and ε are means over polarisations. The film is free-standing and has that mean ε, and the sunlight is AM1.5G. The sphere is far smaller than the wavelength, and a value for a range is a mean over photon energy.", "r²SCAN misplaces the f levels of La, so the transitions from or to them are unreliable.", "The lowest plasmon is taken as the first energy at which ε₁ rises through zero with an ε₂ under 2, or under 5 if that zero is sharp. The strongest peak of energy loss can lie far higher. Over 8 eV ε₁ often grazes zero, so the plasmon can be many eV wide, and another zero could have counted. Its energy hasn't been tested against measurement."], "structure": {"cell": {"a": 8.129, "c": 4.43}, "sites": [["La", "2a", 0, 0, 0], ["Mg", "8i", 0.1635, 0.5874, 0], ["Pt", "4f", 0.2698, 0.2698, 0]], "relaxed_in": "r²SCAN", "starting_structure": "a calculated one from the Alexandria database"}, "values": {"unscreened_plasma_energy_of_free_electrons_eV": 4.21, "least_unscreened_plasma_energy_over_polarisations_eV": 3.88, "polarisation_of_plasmon_and_onset": "along c", "lowest_plasmon_eV": 11.14, "interband_onset_eV": null, "reflectance_percent": {"450 nm": 58, "550 nm": 62, "633 nm": 63, "650 nm": 64}, "permittivity_at_633_nm": {"ε1": -8.2, "ε2": 18}, "interband_ε2": {"0.5 eV": 61, "0.75 eV": 43, "1 eV": 39, "1.25 eV": 33, "1.5 eV": 25, "2 eV": 18, "3 eV": 8.2, "5 eV": 5.0}, "plasmonic_quality_−ε1/ε2_at_633_nm": 0.45, "colour_CIELAB": {"L*": 83, "a*": 0, "b*": 5, "C*": 5}, "sunlight_absorbed_by_an_opaque_piece_percent": 35, "daylight_through_a_10_nm_film_percent": 28, "width_of_hyperbolic_range_eV": 0.0, "absorption_of_a_small_sphere_in_water_um2_per_um3": {"400 to 700 nm": 23, "700 to 1350 nm": 4.4}, "mean_interband_ε2_from_800_to_2500_nm": 39}, "ground_state": {"method": "r²SCAN", "program": "dft", "energy_above_hull_meV_per_atom": 11, "magnetic_order": "none"}, "notes_on_the_results": {"notes": ["The free electrons' plasma energy is 4.21 eV (3.9 across c and 4.8 along c). The plasmon is given for light polarised along c, where the crystal conducts best. With the transitions between bands, the lowest plasmon lies at 11.14 eV, where that polarisation's ε₁ rises through zero and ε₂, with the free electrons' part, is 1.1.", "Up to 8 eV, the mean ε₂ of the transitions between bands has a local peak of 5.4 at 5.2 eV. For light polarised along c, the ε₂ of the transitions between bands is already over 1 at 0.3 eV, the lowest energy that is looked at, so no onset is given. A clear window, in which it stays under 1 just above the plasmon, is looked for only where the plasmon lies under 5 eV.", "At 633 nm, depending on the polarisation, it reflects 62% across c and 66% along c, a contrast of 4 points.", "Between 0.5 and 5 eV, a small sphere of it in water absorbs with its most prominent peak at 4.76 eV, where its cross-section for each volume is 109 μm² per μm³ and ε is −2.4 + 4.0i for the polarisation that absorbs most. The sphere's plasmon needs ε₁ near −3.5 and a small ε₂."]}, "run_times": {"this_property": ["r²SCAN single point with independent-particle optics (14 atoms, 216 k-points, 218 bands, k·p interpolation between the k-points): 2.9 min on 4 vCPUs (AMD EPYC)."]}}